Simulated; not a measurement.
{"material": "NbCo₂ on BP(110)", "family": "metallic compounds on III–V and II–VI semiconductors", "design": {"semiconductor": "BP", "face": "(110)", "contact": "NbCo2"}, "method": "Our DFT code. The contact is strained by up to 7% to fit the semiconductor's face, in up to eight orientations. For each, the learned potential PET-MAD searches where the two crystals end and how their outer atoms lie. Cells are ranked by its interface energy plus its energy for straining 1 nm of the contact. The lowest four, of those within 0.4 J/m² of the lowest, are relaxed in r²SCAN with PAW at 480 eV. Each alternates semiconductor and contact, with no vacuum and two interfaces, which are searched separately. Unless the face is polar, its barrier is the mean of the two. The electrostatic potential in the semiconductor's middle places the bulk's HSE06 band edges against r²SCAN's Fermi level, and the result is the mean over the cells. A cell's k-mesh is shifted to leave out the zone's centre and its other high-symmetry points, so that r²SCAN's narrow gap holds the Fermi level back less. VASP supplied the edges' small steps from the k-mesh to the true extrema, and the valence edge's rise by spin–orbit coupling.", "check_against_measurements": {"summary": "This method failed its comparison with measurements on such contacts. Against 47 published barriers of cleanly laid contacts on III–V crystals, nearly all pure metals and two on an antimony-covered face, it was 0.30 eV off (root mean square), and 0.19 eV too low on average. The difference between two contacts on one crystal was 0.22 eV off, which is worse than the 0.17 eV of predicting none, though the difference between two semiconductors under one metal did beat that. These compounds, the ordered alloys and interface energies are unchecked. So these values are this method's, and aren't known to be a real contact's.", "properties": {}}, "no_result": "1 of its 1 cells gave no result, as their electrons didn't reach self-consistency, their distances or energies were impossible, or their runs were lost.", "run_times": ["structure search with the learned potential PET-MAD, 2 runs (181 to 194 atoms): 1,812 to 1,989 s each on 16 vCPUs (AMD EPYC)."]}